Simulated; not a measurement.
{"formula": "LaInO3", "space_group": "P6_3/mmc", "property": "surface energy and band edges", "of": {"face": "(1 0 -1 1)", "termination": "half a plane of La, with 2 O at 0.80 Å beneath it as cut"}, "method": {"name": "r²SCAN on a slab, with HSE06 for the band edges that are marked so", "program": "dft", "known_error": "In our tests on ten faces, ionisation energies were on average 0.4 eV off in HSE06 and 0.8 in r²SCAN, and up to 1.1 and 1.7 too low (MgO), and seven faces' affinities 0.3 and 0.4 eV off on average, and up to 0.9 and 1.2; the surface energy is untested."}, "notes": ["The band edges are the crystal's own, and leave out the face's states in the gap.", "The cut leaves half of one plane on each side, and a face that ends in a whole plane can have very different values.", "The cut breaks 12.3 La–O (2.43 to 3.08 Å) and 4.1 In–O (2.22 Å) bonds per nm², for the two new faces together.", "The slab is bare and stoichiometric. A learned potential (PET-OMat) chose its cut and starting positions, from which r²SCAN relaxed it, with its middle held. A reconstruction may have been missed.", "The remaining notes are on the crystal's structure and ground state.", "The gap in r²SCAN is typically 20 to 30% too narrow, by our tests."], "values": {"surface_energy_J_per_m2": 0.95, "ionisation_energy_eV": 4.94, "electron_affinity_eV": 2.22, "ionisation_energy_hse06_eV": 5.52, "electron_affinity_hse06_eV": 1.89, "gap_at_face_eV": 2.47, "filled_surface_states_above_valence_top_eV": 0.25, "tensile_surface_stress_averaged_over_directions_N_per_m": 0.1, "outer_atoms_move_out_from_slab_middle_A": {"La": -0.23}}, "structure": {"cell": {"a": 3.837, "c": 12.318}, "sites": [["La", "2a", 0, 0, 0], ["In", "2c", "1/3", "2/3", 0.25], ["O", "2b", 0, 0, 0.25], ["O", "4f", "1/3", "2/3", 0.0818]], "relaxed_in": "r²SCAN", "starting_structure": "a calculated one from the Alexandria database", "slab": {"atoms": 120, "thickness_A": 19.2, "surface_cell": {"a": 7.67, "b": 12.9, "gamma": 81.4}}}, "ground_state": {"method": "r²SCAN", "program": "dft", "energy_above_hull_meV_per_atom": 30, "magnetic_order": "none"}, "notes_on_the_results": {"notes": ["The remaining notes are on the crystal's structure and ground state.", "The crystal lies 30 meV per atom above another structure of this formula, a measured one (COD 2013696) in space group Pnma."]}, "run_times": {"this_property": ["The learned potential PET-OMat, first guess at the structure, which DFT may not use (10 atoms): 10 s on 4 vCPUs (AMD EPYC).", "The learned potential PET-OMat, screening and relaxations of candidate slabs, 3 runs (at most 128 atoms): from 84 s (1 face) to 4.5 min (13 faces) on 16 vCPUs, summing to 8.0 min.", "r²SCAN relaxation in a fixed cell, 6 runs (cell with vacuum): from 32 s (40 atoms, 10 k-points, 5 steps) to 2.2 min (120 atoms, 6 k-points, 6 steps) on 16 vCPUs, summing to 6.1 min.", "r²SCAN single point, 8 runs: from 13 s (10 atoms, 96 k-points) to 2.4 min (10 atoms, 1,575 k-points) on 4 vCPUs (Intel Xeon), summing to 5.6 min.", "r²SCAN single point, 8 runs (cell with vacuum): from 23 s (80 atoms, 2 k-points) to 4.2 min (60 atoms, 75 k-points) on 16 vCPUs, summing to 9.9 min.", "r²SCAN single point with band energies, 3 runs (cell with vacuum): from 85 s (60 atoms, 12 k-points, bands at 21 k-points) to 3.1 min (120 atoms, 6 k-points, bands at 17 k-points) on 16 vCPUs (Intel Xeon), summing to 6.3 min.", "r²SCAN single point with band energies (10 atoms, 72 k-points, bands at 1 k-point): 5 s on 4 vCPUs (AMD EPYC).", "HSE06 single point with band energies (10 atoms, 72 k-points, bands at 1 k-point): 16 s on 16 vCPUs (AMD EPYC).", "HSE06 single point, 3 runs (cell with vacuum): from 73 s (60 atoms, 2 k-points) to 3.5 min (80 atoms, 2 k-points) on 16 vCPUs (Intel Xeon), summing to 6.2 min.", "Together these used 10 vCPU-hours.", "These runs were for 4 cuts of its faces together."]}}